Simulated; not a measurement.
{"formula": "VOF", "space_group": "Pmn2_1", "property": "magnetic ground state among collinear orders", "method": {"name": "r²SCAN+U (U = 1 eV on V)", "program": "dft", "known_error": "On oxides and halides with a U in our tests, it told rightly whether a magnet has a net moment or is an antiferromagnet in 158 of 184, missed measured ordered moments by 0.3 μB on average, and gave an order to 10 of 11 that really have none. Its competing phases and elements may have used one too. Put on one zero, their energies agreed within 0.13 meV per atom in nine of ten, but about one magnetic run in fifty ended in another state."}, "notes": ["The moments are spins alone, and a site's is that within a sphere whose radius is about 0.4 of its atom's shortest bond.", "A label such as V1 counts that element's sites, in the structure's order.", "In our tests on oxides, the gap in r²SCAN with a U missed measured ones by 0.5 eV on average, and was about as often too wide as too narrow."], "caution": "Some of these results are doubtful; see the notes after them.", "values": {"magnetic_order": "ferromagnetic", "kind_of_order_is_decided_in_this_method": true, "net_moment_μB_per_formula_unit": 2.0, "magnetisation_T": 0.71, "site_moments_μB": {"V1": 1.49, "V2": 1.54, "O1": -0.05, "O2": -0.05}, "list_of_orders": [{"order": "parallel spins", "energy_meV_per_magnetic_atom": 0}, {"order": "spins opposed in none of the V2–V2 pairs at 3.09 Å, half of the V1–V2 pairs at 3.10 Å, none at 3.40 Å, none at 3.45 Å, half of the V2–V2 pairs at 3.80 Å, all of the V1–V2 pairs at 3.82 Å and all at 3.86 Å", "energy_meV_per_magnetic_atom": 14.8}, {"order": "spins opposed in none of the V2–V2 pairs at 3.09 Å, none of the V1–V2 pairs at 3.10 Å, none at 3.40 Å, all at 3.45 Å, all of the V2–V2 pairs at 3.80 Å, none of the V1–V2 pairs at 3.82 Å and all at 3.86 Å", "energy_meV_per_magnetic_atom": 19.4}, {"order": "spins opposed in all of the V2–V2 pairs at 3.09 Å, half of the V1–V2 pairs at 3.10 Å, half at 3.40 Å, half at 3.45 Å, none of the V2–V2 pairs at 3.80 Å, half of the V1–V2 pairs at 3.82 Å and half at 3.86 Å", "energy_meV_per_magnetic_atom": 27}]}, "structure": {"cell": {"a": 9.236, "b": 4.639, "c": 4.62}, "sites": [["V", "2a", 0, 0.2274, 0], ["V", "4b", 0.1673, 0.7199, 0.4295], ["O", "2a", 0, 0.926, 0.2683], ["O", "4b", 0.1674, 0.4322, 0.1459], ["F", "2a", 0, 0.5164, 0.6496], ["F", "4b", 0.166, 0.0423, 0.7502]], "relaxed_in": "r²SCAN+U (U = 1 eV on V)", "starting_structure": "a calculated one from the Materials Project"}, "ground_state": {"method": "r²SCAN+U", "program": "dft", "energy_above_hull_meV_per_atom": 8}, "notes_on_the_results": {"notes": ["By their coarse meshes of k-points, the list's energies can be several meV off.", "The crystal lies 8 meV per atom above another structure of this formula, one from our own calculations in space group Pmn2_1 too but with its atoms arranged differently.", "This is the lowest state found from 12 collinear starts. The list's distances and energies, per V, are from rougher runs with fewer k-points, on the structure relaxed from parallel spins. With the two compared states relaxed and with the full k-points, the best other state of short period (spins opposed in none of the V2–V2 pairs at 3.09 Å, all of V1–V2 at 3.10 Å, none at 3.40 Å, none at 3.45 Å, all of V2–V2 at 3.80 Å, none of V1–V2 at 3.82 Å and none at 3.86 Å) lies 22 meV per V higher. An order that turns over less often, as with two layers up and two down, lies closer to parallel spins, at +14.3 meV per V with the full k-points, but isn't counted as the best other state. At least one more order whose period is longer than the shortest in its direction lies closer too, and isn't counted either. The list leaves out further states, from +24 up.", "The electrons with a U may settle in several states, and this is the lowest that a search found in this cell."]}}